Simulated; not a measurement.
{"formula": "La8Sn5Sb", "space_group": "I-4", "property": "Mössbauer parameters", "of": {"nucleus": "121Sb"}, "method": {"name": "r²SCAN", "program": "dft", "known_error": "In our tests its isomer shifts missed 16 measured ones by 0.5 mm/s on average, and its quadrupole couplings missed 83 measured ones of various elements, three of them Sb's, by 10% in the median."}, "notes": ["The parameters are for atoms at rest. Velocities are for the γ ray of 37.13 keV. The coupling is eQVzz, for the ground level's tabulated quadrupole moment Q of −543 mb (Stone, IAEA, INDC(NDS)-0833, 2021).", "The isomer shift is against InSb, from the density at the nucleus by a straight line that is fitted to the measured shifts of 16 sites. In our tests that line put InSb itself at +0.47 mm/s, and not at zero. How well it ranks similar crystals hasn't been tested.", "Spin–orbit coupling is left out, which can move the gradients at and beside Sn and Sb. In our tests it moved some heavy elements' by next to nothing, and Bi's in Bi₂Se₃ by over half."], "values": {"sites": {"Sb": {"isomer_shift_mm_per_s": 1.15, "quadrupole_coupling_mm_per_s": -3.38, "Vzz_1e21_V_per_m2": 7.71, "asymmetry": 0, "Vzz_axis": "along c"}}}, "structure": {"cell": {"a": 9.828, "c": 9.819}, "sites": [["La", "8g", 0.0695, 0.319, 0.9433], ["La", "8g", 0.0708, 0.1801, 0.3054], ["Sn", "2a", 0, 0, 0], ["Sn", "8g", 0.1255, 0.2493, 0.6246], ["Sb", "2c", 0, 0.5, 0.25]], "relaxed_in": "r²SCAN", "starting_structure": "a calculated one from the Alexandria database"}, "ground_state": {"method": "r²SCAN", "program": "dft", "energy_above_hull_meV_per_atom": 2, "magnetic_order": "none"}, "notes_on_the_results": {"notes": ["By Löwdin's projections, Sb's valence shell holds 1.54 s and 3.85 p electrons, of which the p orbital along the axis of Vzz holds 1.27 electrons, and the two across it 1.29 each on average. These counts move charge from anions to cations, so they compare only between sites with like neighbours, and to about 0.03 electron. In our tests an imbalance of under 0.2 electron followed the gradient poorly. In a few test crystals an s electron was worth about −19 mm/s of shift, and a p electron +1."]}, "run_times": {"this_property": ["r²SCAN single point with electric field gradients, 2 runs (14 atoms): 22 s (192 k-points) and 52 s (500 k-points) on 16 vCPUs (AMD EPYC).", "r²SCAN single point (14 atoms, 192 k-points): 32 s on 16 vCPUs (AMD EPYC).", "Together these used 28 vCPU-minutes."]}}